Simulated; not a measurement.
{"formula": "SrMgAu2In", "space_group": "I-4m2", "property": "optical response and colour of a metal", "method": {"name": "r²SCAN", "program": "dft", "known_error": "In our tests on 21 metals, its reflectance near 633 nm missed the measured one by 4 percentage points in the median, but by 19 to 28 in copper, TiN and AuAl₂, and in an earlier test by 38 in VN."}, "notes": ["The spectrum is that of independent particles, without local fields or spin–orbit coupling. The free electrons' damping isn't calculated, but taken as 0.1 eV. The transitions between bands are smeared by 0.1 eV, and their lifetimes, which would smooth peaks and dips, are left out.", "A reflectance is a flat surface's at normal incidence, and the colour is that of its mirror reflection in daylight. They and ε are means over polarisations. The film is free-standing and has that mean ε, and the sunlight is AM1.5G. The sphere is far smaller than the wavelength, and a value for a range is a mean over photon energy.", "r²SCAN puts the filled d bands of Au too high, so any transitions from them begin too low, in a true metal by some tenths of an eV.", "The lowest plasmon is taken as the first energy at which ε₁ rises through zero with an ε₂ under 2, or under 5 if that zero is sharp. The strongest peak of energy loss can lie far higher. Over 8 eV ε₁ often grazes zero, so the plasmon can be many eV wide, and another zero could have counted. Its energy hasn't been tested against measurement."], "values": {"unscreened_plasma_energy_of_free_electrons_eV": 5.55, "least_unscreened_plasma_energy_over_polarisations_eV": 5.09, "polarisation_of_plasmon_and_onset": "across c", "lowest_plasmon_eV": 8.21, "interband_onset_eV": null, "reflectance_percent": {"450 nm": 54, "550 nm": 69, "633 nm": 79, "650 nm": 79}, "permittivity_at_633_nm": {"ε1": -17, "ε2": 9.5}, "interband_ε2": {"0.5 eV": 80, "0.75 eV": 37, "1 eV": 33, "1.25 eV": 22, "1.5 eV": 20, "2 eV": 8.0, "3 eV": 6.0, "5 eV": 5.0}, "plasmonic_quality_−ε1/ε2_at_633_nm": 1.8, "colour_CIELAB": {"L*": 87, "a*": 4, "b*": 13, "C*": 14}, "sunlight_absorbed_by_an_opaque_piece_percent": 28, "daylight_through_a_10_nm_film_percent": 44, "width_of_hyperbolic_range_eV": 0.0, "absorption_of_a_small_sphere_in_water_um2_per_um3": {"400 to 700 nm": 30, "700 to 1350 nm": 4.3}, "mean_interband_ε2_from_800_to_2500_nm": 33}, "structure": {"cell": {"a": 4.411, "c": 12.412}, "sites": [["Sr", "2a", 0, 0, 0], ["Mg", "2c", 0, 0.5, 0.25], ["Au", "4e", 0, 0, 0.3884], ["In", "2d", 0, 0.5, 0.75]], "relaxed_in": "r²SCAN", "starting_structure": "a calculated one from the Alexandria database"}, "ground_state": {"method": "r²SCAN", "program": "dft", "energy_above_hull_meV_per_atom": 25, "magnetic_order": "none"}, "notes_on_the_results": {"notes": ["The free electrons' plasma energy is 5.55 eV (5.8 across c and 5.1 along c). The plasmon is given for light polarised across c, where the crystal conducts best. That polarisation's ε₁ first rises through zero at 4.28 eV, but with an ε₂ of 4.1 that is too damped to count as a plasmon. With such a loss a zero counts only if its width is under a fifth of its energy, and this one's width is more than that energy. The lowest zero that is sharp, or has little loss, is the plasmon at 8.21 eV. By axis, the lowest plasmons are: none under 8 eV (a zero at 4.28 eV is too damped) across c and 7.64 eV along c.", "Up to 8 eV, the mean ε₂ of the transitions between bands has a local peak of 5.1 at 4.6 eV. For light polarised across c, the ε₂ of the transitions between bands is already over 1 at 0.3 eV, the lowest energy that is looked at, so no onset is given. A clear window, in which it stays under 1 just above the plasmon, is looked for only where the plasmon lies under 5 eV.", "At 633 nm, depending on the polarisation, it reflects 77% across c and 83% along c, a contrast of 6 points.", "Between 0.5 and 5 eV, a small sphere of it in water absorbs with its most prominent peak at 3.90 eV, where its cross-section for each volume is 82 μm² per μm³ and ε is −1.5 + 3.8i for the polarisation that absorbs most. The sphere's plasmon needs ε₁ near −3.5 and a small ε₂.", "From 4.28 eV to 4.68 eV, ε₁ is negative for one polarisation and positive for another, and that is the widest of several such stretches. But to count as hyperbolic it has to be larger in size than ε₂ in both, and no such range is 0.05 eV wide. Within that stretch it comes nearest at 4.44 eV, where ε is 0.19 + 4.4i across c and −1.6 + 5.8i along c."]}, "run_times": {"this_property": ["r²SCAN single point with independent-particle optics (5 atoms, 512 k-points, 78 bands, k·p interpolation between the k-points): 62 s on 4 vCPUs (AMD EPYC)."]}}